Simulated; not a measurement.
{"formula": "Sr2ZnSi2O7", "space_group": "P-42_1m", "property": "point defect", "of": {"defect": "Sr vacancy"}, "method": {"name": "r²SCAN supercell at one k-point, searched from several starting structures in PBEsol, corrected for its size, and set against HSE06's band edges", "program": "VASP 6.6.1, with our DFT code for the band edges and the permittivity, and pydefect 0.10.1 for the correction", "known_error": "This sort of defect wasn't checked systematically, but donors' levels deeper than 0.1 eV were 0.4 eV from measured ones on average, and anion vacancies' 0.6 eV, and localised holes were up to 0.8 eV too deep; formation energies were 0.5 eV off for Schottky and Frenkel pairs, nearly all in halides, and a like calculation of neutral oxygen vacancies was 0.8 eV off."}, "notes": ["Charges from +2 to −2 were calculated, in a supercell of 48 atoms whose images lie 9.5 Å apart. There, at one mean-value k-point, away from Γ, VASP relaxed 34 defect structures with PBEsol, and then, with r²SCAN, the best at each charge that the defect held. A relaxation stops, often at its first step in the second functional, once it is predicted to gain under 4 meV more in the first or 8 meV in the second, and that gain is counted. One that runs out of steps may have up to 50 meV left. The size correction (after Kumagai and Oba) uses a static permittivity of 6.9 to 8.8 by axis.", "The remaining notes are on the crystal's structure and ground state.", "The gap in r²SCAN is typically 20 to 30% too narrow, by our tests."], "caution": "Some of these results are doubtful; see the notes after them.", "values": {"host_band_gap_eV": 5.81, "stable_charges": [0, -1, -2], "further_charges_may_be_stable": true, "transition_levels": [{"charges": "0/-1", "above_valence_band_eV": null, "below_conduction_band_eV": null}, {"charges": "-1/-2", "above_valence_band_eV": 1.96, "below_conduction_band_eV": 3.85, "kind": "hole localised at the defect"}], "formation_energy_with_fermi_level_at_valence_band_top_eV": {"0": null, "-1": 5.11, "-2": 7.07}, "formation_energy_with_fermi_level_in_mid_gap_eV": 1.26, "growth_for_these_energies": {"favours_the_defect": "most", "chemical_potentials_from_elements_at_0_K_eV": {"Sr": -6.26}, "in_equilibrium_with": ["O₂ gas at 1000 K and 1 bar", "solid SiO₂ from the Materials Project", "solid Zn₂SiO₄ from the Materials Project"]}, "opposite_growth": {"chemical_potentials_from_elements_at_0_K_eV": {"Sr": -3.18}, "in_equilibrium_with": ["elemental Zn", "solid SrSiO₃ from the Materials Project", "solid Sr₂SiO₄ from the Materials Project"], "adds_to_formation_energy_eV": 3.08}, "unpaired_electrons": {"-1": 1, "-2": 0}, "capture_of_a_carrier": {"charge_before": -1, "captures": "electron", "zero_phonon_line_eV": 3.85, "relaxation_energy_eV": 1.38, "mean_phonon_energy_meV": 77, "huang_rhys_factor": 17.8, "classical_barrier_to_nonradiative_capture_eV": 1.1, "emission_peak_if_radiative_eV": 2.47, "emission_width_at_300_K_eV": 0.81}}, "structure": {"cell": {"a": 8.002, "c": 5.169}, "sites": [["Sr", "4e", 0.1655, 0.6655, 0.4931], ["Zn", "2a", 0, 0, 0], ["Si", "4e", 0.3613, 0.8613, 0.0529], ["O", "2c", 0, 0.5, 0.8393], ["O", "4e", 0.3603, 0.8603, 0.7432], ["O", "8f", 0.0799, 0.1903, 0.8012]], "relaxed_in": "r²SCAN", "starting_structure": "a calculated one from the Materials Project"}, "ground_state": {"method": "r²SCAN", "program": "our DFT code", "energy_above_hull_meV_per_atom": 0, "magnetic_order": "none"}, "notes_on_the_results": {"notes": ["Aligned by the mean electrostatic potential, HSE06's valence-band top lies 0.91 eV below r²SCAN's, and its conduction-band bottom 0.31 eV above r²SCAN's, whose gap is 4.59 eV with the supercell's settings. Unless it is said below, a deep level stays put while those edges move, so its depth changes by that edge's shift.", "The level (0/−1) isn't given: a further hole may well be held like the one before it, but this method can't show how deeply. At the level (−1/−2) the hole is localised on a single O (one with 1 Si and 2 Sr neighbours). Its energy is taken from the orbital that it empties, in the distorted cell with that orbital filled, since r²SCAN would spread it out, and moves with the valence-band top from r²SCAN to HSE06. It isn't known whether the defect can turn positive.", "At a charge of −2, its 8 nearest O (at first 2.55 to 2.78 Å away) move by up to 0.3 Å outwards and 0.2 Å inwards. At a charge of −1 the defect has the localised hole. 85% of its orbital is on one O. The O's bond to Si, of 1.58 Å, lengthens by 0.09 Å, and its 2 bonds to Sr, of 2.59 Å, lengthen by 0.20 Å.", "At a charge of 0 it or the atoms near it can rearrange, but the best such structure that was found misses being stable by 0.51 eV where it comes nearest: one O atom nearby moves 1.9 Å towards the site, and then has 1 Si at 1.59 Å, while one other O atom moves 1.8 Å, and two O have formed a bond of 1.50 Å.", "At a charge of −1 the defect can capture an electron from the conduction-band bottom, which frees 3.85 eV. The atoms then move, by 3.1 amu^½ Å in mass-weighted distance, and give 1.38 eV to phonons, so the emission peaks at 2.47 eV. Of that relaxation, 0.53 eV is the correction for the cell's size, mostly for the ions' polarisation beyond it. The motion and its forces are only those within the cell. By the forces that set off that motion, the phonons' mean energy is 77 meV, and so the Huang–Rhys factor is 18. That makes the band 0.77 eV wide at half its height in the cold, and 0.81 eV at 300 K. The two states' parabolas cross 1.1 eV up, which is the classical barrier to capture without light. Any error in HSE06's gap passes into these energies. Stiff modes rule the phonons' mean energy, so the Huang–Rhys factor is a lower bound. In our tests in GaN, this method's emission peaks were 0.15 to 0.9 eV too low.", "At a charge of +2 at least one starting structure didn't settle, or rearranged the whole cell, and is left out. At a charge of 0 or above, the vacancy's holes can bond the anions around it in many ways. So further starting structures brought those anions together, or moved one towards the empty site. The most promising new structures, if any, were also relaxed in r²SCAN, and count where it finds them clearly lower. A still lower one isn't ruled out.", "These further numbers aren't settled. By r²SCAN's own states, at 0, −1 and −2, without the trapped one, (0/−2) lies 0.85 eV above the valence-band top, and the metastable (0/−1) lies 1.16 eV above the valence-band top. A carrier in a wide orbital is counted from its band edge there, and moves with it from r²SCAN to HSE06. The energy of so spread a hole depends on the cell. At its one k-point, the perfect crystal's highest filled level lies 0.18 eV below the valence-band top.", "By this method a hole also traps itself in the perfect crystal, by 0.59 eV, so no more than the rest of its depth binds it to the defect.", "These numbers aren't settled, and are only for information. With the Fermi level at the valence-band top, the formation energy came out at 4.86 eV or less at a charge of 0. A bound isn't a run's energy, but that of the next charge with a weakly bound carrier added.", "O₂ is taken as no richer than at 1000 K and 1 bar, and all else is at 0 K. With the Fermi level less than 2.27 eV below the conduction-band bottom its energy is below zero, so it would form until it had pushed the Fermi level back.", "The size correction reaches 1.6 eV, so the energy at a charge of −2 is less sure. Only the nearest neighbours are listed, so longer bonds may be left out. HSE06 often makes so wide a gap too narrow, by a few tenths of an eV or, in the widest, by over 2 eV, so levels may lie further from one edge or both than is given, and one just inside the true gap may be missed. The edges' error also passes into the formation energies of charged states, and of those with a shallow or localised carrier."]}, "run_times": {"this_property": ["Our DFT code, r²SCAN single point (24 atoms, 24 k-points): 7 s on 4 vCPUs (AMD EPYC 9R45).", "Our DFT code, HSE06 single point (24 atoms, 16 k-points): 37 s on 16 vCPUs (Intel Xeon).", "Our DFT code, r²SCAN single point with band energies (24 atoms, 54 k-points, bands at 4 k-points): 20 s on 4 vCPUs (Intel Xeon).", "Our DFT code, r²SCAN DFPT Γ-point phonons, permittivity and Born charges with their ground state (24 atoms, 24 k-points, further k-points of its own for the field's response): 2.5 min on 4 vCPUs (Intel Xeon 6975P-C).", "pydefect, finite-size charge corrections, 31 runs: 1 to 3 s each on 4 vCPUs, summing to 67 s.", "Its runs, timed or not, include those on the perfect crystal, and any on an element, but not those behind its hull of competing phases."]}}